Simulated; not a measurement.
{"formula": "CaAgAs", "space_group": "P-62m", "property": "surface energy and work function", "of": {"face": "(1 0 -1 0)", "termination": "half a plane of CaAgAs, with Ag at 1.56 Å beneath it as cut"}, "method": {"name": "r²SCAN on a slab", "program": "dft", "known_error": "In our r²SCAN tests, work functions were 0.2 eV too low on average and up to 0.7 (37 faces of 16 crystals), and five elements' mean surface energies within 21% of measurement; compounds' are untested."}, "notes": ["The surface stress is rough: in our test on one face of a metal, it went from 0.8 to 1.9 N/m with the mesh and the thickness.", "The cut leaves half of one plane on each side, and a face that ends in a whole plane can have very different values.", "The cut breaks 16.2 Ca–Ag (3.24 to 3.36 Å), 13.0 Ag–As (2.75 to 2.80 Å), 9.7 Ca–As (2.98 to 3.05 Å) and 6.5 Ag–Ag (3.12 Å) bonds per nm², for the two new faces together.", "The slab is bare and stoichiometric. A learned potential (PET-OMat) chose its cut and starting positions, from which r²SCAN relaxed it. A reconstruction may have been missed, and no other thickness was tried."], "caution": "The crystal's structure or ground state is in some doubt; see the notes after the results.", "values": {"surface_energy_J_per_m2": 0.96, "work_function_eV": 3.35, "tensile_surface_stress_averaged_over_directions_N_per_m": 0.2, "outer_atoms_move_out_from_slab_middle_A": {"Ca": -0.1, "Ag": -0.41, "As": 0.11}}, "structure": {"cell": {"a": 7.205, "c": 4.28}, "sites": [["Ca", "3f", 0.413, 0, 0], ["Ag", "3g", 0.7498, 0, 0.5], ["As", "1a", 0, 0, 0], ["As", "2d", "1/3", "2/3", 0.5]], "relaxed_in": "r²SCAN", "starting_structure": "a measured one from the Crystallography Open Database", "slab": {"atoms": 54, "thickness_A": 18.7, "surface_cell": {"a": 7.2, "b": 8.56, "gamma": 90.0}}}, "ground_state": {"method": "r²SCAN", "program": "dft", "energy_above_hull_meV_per_atom": 0, "magnetic_order": "none"}, "notes_on_the_results": {"notes": ["Another cut of this face gives 1.02 J/m², as the mean of its two sides.", "The remaining notes are on the crystal's structure and ground state.", "The ground state's bands, in r²SCAN, touch or overlap only slightly, and that functional can close a real gap."]}, "run_times": {"this_property": ["The learned potential PET-OMat, first guess at the structure, which DFT may not use (9 atoms): 7 s on 4 vCPUs (AMD EPYC).", "The learned potential PET-OMat, screening and relaxations of candidate slabs, 3 runs (at most 128 atoms): from 45 s (1 face) to 2.2 min (11 faces) on 16 vCPUs (Intel Xeon), summing to 3.7 min.", "r²SCAN relaxation in a fixed cell, 5 runs (cell with vacuum): from 44 s (27 atoms, 45 k-points, 4 steps) to 2.0 min (54 atoms, 25 k-points, 4 steps) on 16 vCPUs (AMD EPYC), summing to 6.0 min.", "r²SCAN single point, 7 runs: from 59 s (18 atoms, 630 k-points) to 3.3 min (54 atoms, 56 k-points, cell with vacuum) on 16 vCPUs (AMD EPYC), summing to 11 min.", "r²SCAN single point, 3 runs (9 atoms): from 1.8 min (1,170 k-points) to 1.9 min (1,176 k-points) on 4 vCPUs (AMD EPYC), summing to 5.6 min.", "r²SCAN single point with band energies, 2 runs (cell with vacuum): 98 s (27 atoms, 104 k-points, bands at 26 k-points) and 1.8 min (36 atoms, 49 k-points, bands at 13 k-points) on 16 vCPUs (AMD EPYC).", "Together these used 6.8 vCPU-hours.", "These runs were for 5 cuts of its faces together."]}}